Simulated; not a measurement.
{"material": "amorphous Si₂₀Ge₁₈Sb₆S₅₆", "family": "chalcogenide glasses", "design": {"Ge": 18, "As": 0, "Sb": 6, "Si": 20, "Ga": 0, "chalcogens": {"S": 100}}, "nominal_atomic_percent": {"Si": 20, "Ge": 18, "Sb": 6, "S": 56.0}, "method": "A learned potential (a NEP fitted to r²SCAN-D3) cooled 16 melts of about 400 atoms from 1400 K at 0.5 K/ps in LAMMPS. The melts were cooled under 0.1 GPa, which was then released. The densities and neighbours are the potential's, at 300 K, over the 16 that stayed amorphous. The mean coordination counts an atom's neighbours, which lie within 1.18 times the sum of the covalent radii. The neighbours are counted in the same way. The rest are means over small cells, which the potential quenched faster. r²SCAN-D3 in the DFT code relaxed the atoms without spin, in a cell whose volume the potential had set, and HSE06 was run on the result. A gap lies between a cell's highest filled and lowest empty levels at Γ. The gap without tail states leaves about four orbitals per hundred atoms out of each band. The formation energy is from the elements' crystals, with no correction. The quench is many orders of magnitude faster than any real melt's, and the glass has no hydrogen or pores, so a deposited film may be denser or lighter. This composition may crystallise or unmix when it is really melted. In tests r²SCAN-D3 lowered the potential's resting cells by 20 to 75 meV/atom, so the potential's structures are approximate.", "check_against_measurements": {"summary": "This method's density was compared with 44 bulk chalcogenide glasses. It was 5% low on average and 12% low at worst, and a change between any two was off by 4.4% (root mean square). Between like glasses of one series it did no better than keeping the volume of an atom constant. The error follows the composition, for a reason that is unchecked. Ge–As–Se glasses with at most 25% Ge and at least 60% Se were 6 to 10% too light and GeS₂ 12%, while selenides with 33 to 40% Ge were within 2%, glasses with Ga within about 3%, and tellurides 0 to 5% too light. The number density is the same quantity over the known mean mass, so it has the same errors. No deposited film was compared, and nor was any gap, formation energy or coordination number.", "properties": {"density": {"bar": "met", "least_change_taken_as_resolved": "13%"}, "number density": {"bar": "met", "least_change_taken_as_resolved": "13%"}}}, "density_g_per_cm3": {"mean": 2.446, "standard_error": 0.016}, "atoms_per_nm3": {"mean": 33.51, "standard_error": 0.225}, "mean_coordination": {"mean": 2.803, "standard_error": 0.003}, "formation_energy_ev_per_atom": {"mean": -0.415, "standard_error": 0.006}, "r2scan_gap_ev": {"mean": 1.158, "standard_error": 0.135}, "r2scan_gap_without_tail_states_ev": {"mean": 2.092, "standard_error": 0.124}, "hse06_gap_ev": {"mean": 1.556, "standard_error": 0.137}, "hse06_gap_without_tail_states_ev": {"mean": 2.554, "standard_error": 0.128}, "each_glass_density_g_per_cm3": [2.495, 2.322, 2.416, 2.432, 2.427, 2.527, 2.461, 2.449, 2.462, 2.424, 2.494, 2.496, 2.312, 2.396, 2.462, 2.555], "neighbours": {"Ge": {"Ge": {"number": 1.273, "distance_angstrom": 2.513}, "Sb": {"number": 0.549, "distance_angstrom": 2.716}, "Si": {"number": 0.01, "distance_angstrom": 2.46}, "S": {"number": 1.784, "distance_angstrom": 2.34}}, "Sb": {"Ge": {"number": 1.648, "distance_angstrom": 2.716}, "Sb": {"number": 0.875, "distance_angstrom": 2.919}, "Si": {"number": 0.003, "distance_angstrom": 2.567}, "S": {"number": 0.612, "distance_angstrom": 2.509}}, "Si": {"Ge": {"number": 0.009, "distance_angstrom": 2.46}, "Sb": {"number": 0.001, "distance_angstrom": 2.567}, "Si": {"number": 0.036, "distance_angstrom": 2.589}, "S": {"number": 3.992, "distance_angstrom": 2.133}}, "S": {"Ge": {"number": 0.573, "distance_angstrom": 2.34}, "Sb": {"number": 0.066, "distance_angstrom": 2.509}, "Si": {"number": 1.426, "distance_angstrom": 2.133}}}, "small_cells": {"asked": 6, "relaxed": 6, "with_hse06": 6, "whose_relaxation_ended_early": 0, "with_crystalline_order": 0}, "run_times": ["a learned potential's quench at 0.5 K/ps in LAMMPS, 4 melts to a run, 4 runs (400 atoms): 6,629 to 8,126 s each on 4 vCPUs (AMD EPYC).", "a learned potential's quench of 6 small cells in LAMMPS (78 atoms): 261 s on 4 vCPUs (AMD EPYC).", "r²SCAN-D3 relaxation, 6 runs (78 to 81 atoms): 116 to 232 s each on 16 vCPUs (Intel Xeon).", "r²SCAN-D3 single point, 6 runs (78 to 81 atoms): 8 to 15 s each on 16 vCPUs (Intel Xeon).", "HSE06 single point, 6 runs (78 to 81 atoms): 22 to 62 s each on 16 vCPUs (Intel Xeon)."]}